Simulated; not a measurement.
{"formula": "BaTb2S4", "space_group": "Pnma", "property": "surface energy and band edges", "of": {"face": "(1 0 1)", "terminations": ["S, with Tb at 1.83 Å beneath it as cut", "S, with S at 0.39 Å, Tb at 0.54 Å, S at 0.83 Å and S at 1.26 Å beneath it as cut"]}, "method": {"name": "r²SCAN+rVV10 on a slab", "program": "our DFT code"}, "notes": ["The cut isn't flat, but goes round some atoms.", "The cut breaks 10.4 Ba–S (3.19 to 3.38 Å) and 5.2 Tb–S (2.77 Å) bonds per nm², for the two new faces together.", "The slab's two sides differ, so its energy and stress are their means, and any pair of numbers is in the order of the terminations.", "The slab is bare and stoichiometric. A learned potential (PET-OMat) chose its cut and starting positions, from which r²SCAN+rVV10 relaxed it, with its middle held.", "The remaining notes are on the crystal's structure and ground state.", "Tb is calculated as trivalent, with its 4f electrons held in the core, so their moment and levels are left out. Its PAW file is pslibrary's, regenerated with an added f projector that was set by agreement with VASP.", "The gap in r²SCAN+rVV10 is usually too narrow, but the 4f levels that are left out, above all Pr's and Tb's, can really lie inside a wide gap, and make the real one narrower still."], "caution": "Some of these results are doubtful; see the notes after them.", "values": {"mean_surface_energy_J_per_m2": null, "ionisation_energy_eV": null, "electron_affinity_eV": null}, "structure": {"cell": {"a": 12.22, "b": 4.044, "c": 14.525}, "sites": [["Ba", "4c", 0.2432, 0.25, 0.1614], ["Tb", "4c", 0.0697, 0.25, 0.392], ["Tb", "4c", 0.0781, 0.25, 0.8979], ["S", "4c", 0.0808, 0.25, 0.5781], ["S", "4c", 0.2916, 0.25, 0.8345], ["S", "4c", 0.3737, 0.25, 0.5229], ["S", "4c", 0.4791, 0.25, 0.2827]], "relaxed_in": "r²SCAN+rVV10", "starting_structure": "a calculated one from the Materials Project", "slab": {"atoms": 84, "thickness_A": 28.1, "surface_cell": {"a": 4.04, "b": 18.98, "gamma": 90.0}}}, "ground_state": {"method": "r²SCAN+rVV10", "program": "our DFT code", "energy_above_hull_meV_per_atom": 0, "magnetic_order_without_4f_moments": "none"}, "notes_on_the_results": {"notes": ["More than 3.5 Å below the face, neighbouring atoms move 0.5 Å against each other as the slab relaxes, so it may no longer be a piece of this crystal. So its figures are unreliable, and none is given as a value."], "on_the_method": {"known_error": "None applies, since it gives no value."}}, "run_times": {"this_property": ["The learned potential PET-OMat, first guess at the structure, which DFT may not use (28 atoms): 10 s on 4 vCPUs (AMD EPYC).", "The learned potential PET-OMat, screening and relaxations of candidate slabs, 4 runs: from 43 s (at most 128 atoms, 1 face) to 4.4 min (at most 128 atoms, 13 faces) on 16 vCPUs, summing to 9.2 min.", "Our DFT code, r²SCAN+rVV10 relaxation in a fixed cell, 6 runs (cell with vacuum): from 23 s (28 atoms, 8 k-points, 5 steps) to 91 s (84 atoms, 4 k-points, 7 steps) on 16 vCPUs (AMD EPYC), summing to 4.2 min.", "Our DFT code, r²SCAN+rVV10 single point, 7 runs: from 10 s (28 atoms, 30 k-points) to 1.7 min (84 atoms, 10 k-points, cell with vacuum) on 16 vCPUs, summing to 5.0 min.", "Our DFT code, r²SCAN+rVV10 single point, 5 runs (28 atoms): from 39 s (3 k-points, cell with vacuum) to 76 s (10 k-points, cell with vacuum) on 4 vCPUs (Intel Xeon), summing to 4.7 min.", "Our DFT code, r²SCAN+rVV10 single point with band energies, 3 runs (10 k-points, cell with vacuum): from 78 s to 3.5 min (both of those: 56 atoms, bands at 21 k-points) on 16 vCPUs, summing to 7.8 min.", "Our DFT code, r²SCAN+rVV10 single point with band energies (28 atoms, 12 k-points, bands at 1 k-point): 27 s on 4 vCPUs (Intel Xeon).", "Our DFT code, HSE06 single point (28 atoms, 12 k-points): 77 s on 32 vCPUs (AMD EPYC).", "Our DFT code, HSE06 single point, 2 runs (28 atoms, 3 k-points, cell with vacuum): 2.0 to 2.7 min each on 16 vCPUs (AMD EPYC).", "Together these used 9.3 vCPU-hours.", "These runs were for 3 cuts of its faces together."]}}